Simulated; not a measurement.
{"formula": "BaTi2As2O", "space_group": "P4/mmm", "property": "surface energy and work function", "of": {"face": "(0 0 1)", "termination": "half a plane of Ba, with As at 1.92 Å beneath it as cut"}, "method": {"name": "r²SCAN on a slab", "program": "dft", "known_error": "In our r²SCAN tests on four faces of Fe and Ni, work functions were 0.25 to 1.0 eV too low, and Fe's mean surface energy matched measurement; other magnets' are untested."}, "notes": ["Those differ slightly, which adds to the error of any difference between the runs, and can by itself fail a check.", "The slab was started in the crystal's magnetic order, and no other was tried at the face.", "The surface stress is rough: in our test on one face of a metal, it went from 0.8 to 1.9 N/m with the mesh and the thickness.", "The moments are sizes, for each element's outermost atoms, however deep those lie. Each is within a sphere whose radius is about 0.4 of its atom's shortest bond, so a change in that bond at the face changes the value by that alone.", "The cut leaves half of one plane on each side, and a face that ends in a whole plane can have very different values.", "The cut breaks 24.5 Ba–As (3.44 to 3.45 Å) and 6.1 Ba–O (3.70 Å) bonds per nm², for the two new faces together.", "The slab is bare and stoichiometric. A learned potential (PET-OMat) chose its cut and starting positions, from which r²SCAN relaxed it. A reconstruction may have been missed, and no other thickness was tried.", "The remaining notes are on the crystal's structure and ground state.", "r²SCAN can give a metal moments that are too large, or that the real one lacks, and can choose the wrong order."], "caution": "Some of these results are doubtful; see the notes after them.", "values": {"surface_energy_J_per_m2": 0.62, "work_function_eV": 1.26, "tensile_surface_stress_averaged_over_directions_N_per_m": -0.3, "outer_atoms_move_out_from_slab_middle_A": {"Ba": -0.57}, "moment_within_spheres_of_topmost_atoms_μB": {"Ti": 0.44}, "their_moment_within_spheres_in_the_crystal_μB": {"Ti": 0.44}}, "structure": {"cell": {"a": 4.043, "c": 7.396}, "sites": [["Ba", "1a", 0, 0, 0], ["Ti", "2e", 0, 0.5, 0.5], ["As", "2h", 0.5, 0.5, 0.2591], ["O", "1b", 0, 0, 0.5]], "relaxed_in": "r²SCAN", "starting_structure": "a calculated one from the Materials Project", "slab": {"atoms": 48, "thickness_A": 14.8, "surface_cell": {"a": 8.09, "b": 8.09, "gamma": 90.0}}}, "ground_state": {"method": "r²SCAN", "program": "dft", "energy_above_hull_meV_per_atom": 0, "magnetic_order": "antiferromagnetic"}, "notes_on_the_results": {"notes": ["A work function as low as this is doubtful, and the real one is probably higher.", "The remaining notes are on the crystal's structure and ground state.", "In its magnetic order, a distortion shifts atoms by up to 0.03 Å, which is averaged out in the structure that is given.", "The ground state's bands, in r²SCAN, touch or overlap only slightly, and that functional can close a real gap."]}, "run_times": {"this_property": ["The learned potential PET-OMat, first guess at the structure, which DFT may not use (24 atoms): 11 s on 4 vCPUs (AMD EPYC).", "The learned potential PET-OMat, screening and relaxations of candidate slabs, 3 runs (at most 96 atoms): from 65 s to 3.1 min (both of those: 1 face) on 16 vCPUs, summing to 6.6 min.", "r²SCAN relaxation in a fixed cell, 4 runs (spin-polarised, cell with vacuum): from 51 s (48 atoms, 25 k-points, 4 steps) to 10 min (72 atoms, 15 k-points, 14 steps) on 16 vCPUs (AMD EPYC), summing to 22 min.", "r²SCAN single point, 6 runs (spin-polarised): from 52 s (48 atoms, 49 k-points, cell with vacuum) to 17 min (72 atoms, 28 k-points, cell with vacuum) on 16 vCPUs (AMD EPYC), summing to 29 min.", "r²SCAN single point (24 atoms, 476 k-points, spin-polarised): 45 min on 16 vCPUs (AMD EPYC).", "Together these used 28 vCPU-hours.", "These runs were for 4 cuts of its faces together."]}}